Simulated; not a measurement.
{"fragment": "H", "formula": "H", "covered_by": "F*, 14 in the cell, or 13.6 a nm²", "face": "Ir(111)", "about": "Part of a network of reactions for the thermal atomic layer deposition of Ir on itself. The slab was cut from the crystal at rev-vdW-DF2's lattice (a = 3.859 Å), and is 11.1 Å thick, with its lowest 67% of atoms held. In rev-vdW-DF2's tests of this slab with Cl, CO and an adatom, a finer k-mesh than the energies' moved an energy of adsorption by up to 0.02 eV (1.0%), a wider cell (where the site was the same) by 0.05 eV (2.3%), and more held layers by 0.06 eV (2.9%), where the percentages are of those energies' mean size.", "method": "Plane-wave PAW DFT in our DFT code. rev-vdW-DF2 made the structures and vibrations, from starts that learned potentials proposed, and r²SCAN+rVV10, optB88-vdW and RPBE are single points on those structures. optB88-vdW is close kin to rev-vdW-DF2, so their agreement shows little. RPBE has no dispersion, so it binds large fragments too weakly, to the slab and to each other. A star marks what is adsorbed. Energies are electronic, with no zero-point energy unless they say so. PET-MAD ran with D3 dispersion. The slab is Ir96, with its lowest 64 atoms held, in a cell of 1.03 nm² by 25 Å, with a dipole correction. Its k-mesh is 2×2 shifted for structures and 3×3 shifted for energies, which are extrapolated from a Gaussian smearing of 0.2 eV. Each energy had a search for lower electronic states. rev-vdW-DF2's also tested for a magnet, and the other methods have spin only where it found one. In a bond or a structure the slab's atoms are marked (s) and the layer's (l), and z is from the slab's highest atom under the layer alone. Atoms count as bonded within 1.22 times the sum of their covalent radii plus 0.1 Å, and hollows of different stacking aren't told apart. Wavenumbers are with the slab held still, so by the reduced mass the stretch of a bond to one of its atoms is too low, by up to about half where that atom is much the lighter. The layer is held still too, so the stretch of a heavy atom's bond to one of its light atoms can be several times too low. The layer's copies are spectators, and whatever the equation names is added to them. Every structure has that same count, which stay whole on the slab but are arranged anew, and its energy is taken against the layer alone, as its own search arranged it, which needn't be the lowest way. What is added can squeeze the spectators into the rest of a small cell, which can cost more than on a wide face at this coverage. Only a metal atom that is added, bare or in a complex, may bond to spectators, and not if one of its ligands is their like. Any other bond to one counts as another species, and so as another step. Whether such a layer would form, or last at a process's temperature, isn't tested here.", "the_layer_alone_in_rev-vdW-DF2": {"copies_by_their_bonds": {"F to 1 Ir": 14}}, "known_errors": ["Against 9 binding energies of H, O and small molecules on Ru, Rh and Ir, derived from measurements, the mean absolute error was 0.33 eV (29% of the mean size) in rev-vdW-DF2, 0.49 (43%) in r²SCAN+rVV10, 0.33 (29%) in optB88-vdW and 0.29 (25%) in RPBE. In rev-vdW-DF2, all of them were too strong. RPBE's error is mostly that of NH₃ and two alkanes, which it binds too weakly or not at all. In rev-vdW-DF2, 7 differences between them of over 0.2 eV (0.61 on average) were 25% off, and 100% had the right sign. So rev-vdW-DF2 missed our pass mark (0.2 eV and 25%, with differences under 50% off and 85% right in sign). Trends between faces are barely tested. No measured case had a halogen, a precursor or a large ligand, or was on Mo or a compound.", "That check is of clean faces. Among spectators only two values were checked, water's binding among O on Ru and CO's barrier to burning among O on Rh (with 0.44 of a layer, against the measured 0.5), and the mean absolute error was 0.18 eV (20% of the mean size) in rev-vdW-DF2, 0.33 (37%) in r²SCAN+rVV10, 0.18 (21%) in optB88-vdW and 0.27 (30%) in RPBE. These are too few for a pass.", "A lower arrangement may exist. A fragment that is no step's reactant has seldom had such a start.", "Of 161 random states and tops on covered faces, a search twice as long from another seed found one lower by over 0.1 eV for 29 (18%), by 1.12 eV at most, and only a higher one for 25. It found one for 1 of the 2 that had none.", "In 14 random cases with no spin in the narrower cells, VASP's r²SCAN+rVV10 gave the saddles' heights over their two ends within 0.008 eV of this program's on average (1.0% of their mean size), and 0.04 eV at worst."], "search": "The learned potential PET-MAD relaxed 56 starts, and then 32 changes to the lowest. Another learned potential relaxed the lowest again. DFT relaxed 3 of the proposed structures.", "reaction": "0.5 H2(g) → H*", "its_energy_eV": {"covered": {"rev-vdW-DF2": -0.45, "r²SCAN+rVV10": -0.55, "optB88-vdW": -0.41, "RPBE": -0.23, "range": "0.32 eV, 78% of their mean size (0.14 eV without RPBE)", "signs": "agree"}, "clean": {"rev-vdW-DF2": -0.5, "r²SCAN+rVV10": -0.62, "optB88-vdW": -0.47, "RPBE": -0.37}}, "rise_from_the_clean_face_eV": {"rev-vdW-DF2": 0.05, "r²SCAN+rVV10": 0.07, "optB88-vdW": 0.06, "RPBE": 0.14, "range": "0.09 eV, of values near zero (0.02 eV without RPBE)", "signs": "agree"}, "in_rev-vdW-DF2": {"bonded": "H to 1 Ir", "bonded_on_the_clean_face": "H to 1 Ir", "bonds_to_the_slab_Å": {"H1–Ir(s)": [1.6]}, "bader_charge_e": 0.05, "work_function_eV": {"the_layer_alone": 8.56, "with_it": 8.53}, "wavenumbers_cm-1": "475 510 2149", "to_the_nearest_spectators_Å": ["H1–F(l) 2.71", "H1–F(l) 2.72", "H1–F(l) 2.74"], "structure_Å": "H1 0.00 0.00 1.55; Ir(s) -0.02 0.01 -0.05; F(l) -1.37 -2.31 1.91; F(l) -1.38 2.32 1.90; F(l) 1.36 -2.35 1.89"}, "run_times": ["a search for a fragment's layers with the learned potential PET-MAD (118 atoms): 2,085 s on 16 vCPUs (AMD EPYC).", "anneals by molecular dynamics, and relaxations with a learned potential, and not DFT (110 atoms): 94 s on one shared H100.", "relaxations with a learned potential, and not DFT, 2 runs (110 to 111 atoms): 1 to 2 s each on one shared H100.", "rev-vdW-DF2 relaxation of a slab in our DFT code, 7 runs (110 to 111 atoms): 66 to 333 s each on 16 vCPUs (AMD EPYC, Intel Xeon).", "rev-vdW-DF2 single point on a slab in our DFT code, with a search for lower electronic states, 4 runs (110 to 111 atoms): 44 to 760 s each on 16 vCPUs (AMD EPYC, Intel Xeon).", "a search for a fragment's poses with the learned potential PET-MAD (97 atoms): 74 s on 16 vCPUs (Intel Xeon).", "a search for a fragment's poses among spectators with the learned potential PET-MAD (111 atoms): 199 s on 16 vCPUs (Intel Xeon).", "r²SCAN+rVV10 single point on a slab in our DFT code, with a search for lower electronic states, 2 runs (110 to 111 atoms): 630 to 1,004 s each on 16 vCPUs (Intel Xeon).", "optB88-vdW single point on a slab in our DFT code, with a search for lower electronic states, 2 runs (110 to 111 atoms): 80 to 112 s each on 16 vCPUs (AMD EPYC, Intel Xeon).", "RPBE single point on a slab in our DFT code, with a search for lower electronic states, 2 runs (110 to 111 atoms): 104 to 182 s each on 16 vCPUs (Intel Xeon).", "rev-vdW-DF2 force constants of an adsorbate by finite differences in our DFT code (111 atoms): 191 s on 16 vCPUs (AMD EPYC)."]}